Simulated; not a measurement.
{"formula": "Ba3SrAu4", "space_group": "Im-3m", "property": "electric field gradients and quadrupole couplings", "method": {"name": "r²SCAN", "program": "dft", "known_error": "These runs use's own PAW data, which differ from the ground state's."}, "notes": ["The gradients are for atoms at rest. Vzz is the tensor's principal value of largest size. A coupling is the size of eQVzz/h, for the isotope's tabulated quadrupole moment Q (Stone, IAEA, INDC(NDS)-0833, 2021).", "Spin–orbit coupling is left out, which can move the gradients at and beside Au. In our tests it moved some heavy elements' by next to nothing, and Bi's in Bi₂Se₃ by over half."], "caution": "Some of these results are doubtful; see the notes after them.", "structure": {"cell": {"a": 7.894}, "sites": [["Ba", "6b", 0, 0.5, 0.5], ["Sr", "2a", 0, 0, 0], ["Au", "8c", 0.25, 0.25, 0.25]], "relaxed_in": "r²SCAN", "starting_structure": "a calculated one from the Alexandria database"}, "values": {"sites": {"Ba": {"Vzz_1e21_V_per_m2": -2.82, "asymmetry": 0.0, "isotope": "137Ba", "quadrupole_coupling_size_MHz": 16.1, "highest_NQR_line_MHz": 8.05}, "Sr": {"Vzz_1e21_V_per_m2": 0.0}, "Au": {"Vzz_1e21_V_per_m2": -8.56, "asymmetry": 0.0, "Vzz_axis": "along ⟨111⟩ (towards a neighbouring Sr)", "isotope": "197Au", "quadrupole_coupling_size_MHz": 113, "highest_NQR_line_MHz": 56.6}}}, "ground_state": {"method": "r²SCAN", "program": "dft", "energy_above_hull_meV_per_atom": 39, "magnetic_order": "none"}, "notes_on_the_results": {"notes": ["Among the atoms of Au, Vzz lies along 4 different directions.", "By Löwdin's projections in the DFT code, Au's d orbitals hold 9.72 electrons, and dxy + dx²−y² − (dxz + dyz)/2 − dz² is −0.01, with z along the axis of Vzz. These counts move charge from anions to cations, so they compare only between sites with like neighbours, and to about 0.03 electron. A positive imbalance makes Vzz more positive, but uneven p orbitals, which aren't counted, often outweigh it.", "The gradient at Au is less sure than the known error says. Those of linear gold(I) were 11 to 38% too small, and those of square-planar gold(III) up to 1.9 mm/s off, most of all where the measured one is near zero.", "At Ba, a coarser mesh of k-points may change the gradient by up to a quarter, or by 0.04 × 10²¹ V/m² where it is small."]}, "run_times": {"this_property": ["r²SCAN single point with electric field gradients (8 atoms, 12×12×12 k-mesh): 52 s on 4 vCPUs (Intel Xeon).", "r²SCAN single point with electric field gradients on a coarser k-mesh as a check (8 atoms, 10×10×10 k-mesh): 40 s on 4 vCPUs (Intel Xeon).", "r²SCAN single point (8 atoms, 8×8×8 k-mesh): 12 s on 4 vCPUs (AMD EPYC).", "Together these used 6.9 vCPU-minutes."]}}